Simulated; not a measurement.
{"formula": "La2AuGe3", "space_group": "Fmmm", "property": "Bader charges", "method": {"name": "r²SCAN, with Bader's analysis of the density", "program": "our DFT code", "known_error": "In our tests on over 100 crystals, our DFT code's and VASP's mean charges of an element differed by 0.01 e in the median, and by about 0.3 e at most, in perchlorates, where our DFT code's match a calculation with all the electrons."}, "notes": ["Sites are numbered by element in the order of the structure's list, and are given only where an element's atoms differ by 0.05 e or more.", "A Bader charge is not an oxidation state: in a salt it's usually smaller, and in an alloy it also counts how the atoms share the space.", "Our own script averages the atoms' charges, and gives any maximum of the density on a bond between two like atoms of a non-metal or metalloid to those atoms.", "Electrons between the atoms, as in an electride, count as an atom's unless the density has a maximum there.", "The values leave out spin–orbit coupling."], "caution": "The crystal's structure or ground state is in some doubt; see the notes after the results.", "values": {"mean_charges_e": {"La": 1.52, "Au": -1.15, "Ge": -0.63}, "charges_of_unlike_sites_e": {"La1": 1.55, "La2": 1.49}, "mean_basin_volumes_Å3": {"La": 23.2, "Au": 26.7, "Ge": 23.1}}, "structure": {"cell": {"a": 8.636, "b": 8.832, "c": 14.953}, "sites": [["La", "8f", 0.25, 0.25, 0.25], ["La", "8h", 0, 0.2447, 0], ["Au", "8i", 0, 0, 0.3334], ["Ge", "8i", 0, 0, 0.1656], ["Ge", "16n", 0.25, 0, 0.0828]], "relaxed_in": "r²SCAN", "starting_structure": "a guess, made by putting other elements into a known structure and scaling its cell"}, "ground_state": {"method": "r²SCAN", "program": "our DFT code", "energy_above_hull_meV_per_atom": 10, "magnetic_order": "none"}, "notes_on_the_results": {"notes": ["The remaining notes are on the crystal's structure and ground state.", "The crystal lies 10 meV per atom above another structure of this formula, one from Alexandria in space group C2/m."]}, "run_times": {"this_property": ["Our DFT code, r²SCAN single point with Bader charges (12 atoms, 360 k-points): 22 s on 16 vCPUs (Intel Xeon)."]}}